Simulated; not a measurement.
{"formula": "Li2PuO4", "space_group": "Pnma", "property": "band gap", "method": {"name": "HSE06, without phonons or spin–orbit coupling", "program": "dft", "known_error": "We have no test on such magnets, and in our tests on four magnetic dioxides of actinides HSE06 missed the measured gap by 0.3 eV on average."}, "notes": ["HSE06's band edges were sought on its k-mesh, at points where the ground state's bands lie at or near their edges, and where its own levels pointed to a narrower gap. So a place that symmetry doesn't fix is usually taken from those bands, and is only rough.", "HSE06 with spin–orbit coupling isn't set up here for magnets.", "Spin–orbit coupling, which is left out, splits a partly filled f shell, and may change this gap markedly.", "Coordinates of k are in the reciprocal axes of the conventional cell.", "The remaining notes are on the crystal's structure and ground state.", "A partly filled 5f shell has several states in r²SCAN, and a calculation can end in one that is up to 0.1 eV per atom above the lowest, with another gap and another ranking of the magnetic orders.", "r²SCAN puts the filled 5f levels of plutonium too high and the empty ones too low, so the real gap may be much wider than r²SCAN's, as it was by 1.5 to 2 eV in our tests of three dioxides.", "The ground state's two gaps alone don't show whether spin–orbit coupling has inverted the bands.", "r²SCAN can choose the wrong magnetic order, or give one to a crystal that really has none."], "caution": "The crystal's structure or ground state is in some doubt; see the notes after the results.", "structure": {"cell": {"a": 10.313, "b": 6.011, "c": 5.126}, "sites": [["Li", "4a", 0, 0, 0], ["Li", "4c", 0.0777, 0.25, 0.4546], ["Pu", "4c", 0.2605, 0.25, 0.0083], ["O", "4c", 0.1037, 0.25, 0.8194], ["O", "4c", 0.4094, 0.25, 0.2147], ["O", "8d", 0.1624, 0.0121, 0.2593]], "relaxed_in": "r²SCAN", "starting_structure": "a guess, made by putting other elements into another crystal's structure, and relaxing or resizing it with learned potentials"}, "values": {"band_gap_eV": 2.2, "gap_type": "direct", "valence_top_at": "near k = (0.21, 0, 0)", "conduction_bottom_at": "near k = (0.21, 0, 0)", "least_direct_gap_eV": 2.2, "band_gap_with_spin_orbit_eV": null}, "ground_state": {"method": "r²SCAN", "program": "dft", "energy_above_hull_meV_per_atom": 0, "band_gap_eV": 0.53, "band_gap_with_spin_orbit_eV": 0.49, "magnetic_order": "ferromagnetic", "kind_of_order_is_decided_in_this_method": false}, "notes_on_the_results": {"notes": ["Both edges belong to the majority spin.", "The conduction bands are as low at Γ, to within 0.01 eV.", "The remaining notes are on the crystal's structure and ground state.", "The ground state's moments on plutonium are the spins alone, without the orbital moments that spin–orbit coupling brings. The real moments on plutonium, and their order, may be quite different, or they may vanish.", "The magnetic order is undecided, since the lowest states are too close to rank with confidence."]}, "run_times": {"this_property": ["HSE06 single point with band energies, 2 runs (28 atoms, 24 k-points, bands at 5 k-points, spin-polarised): 5.4 to 7.3 min each on 16 vCPUs (Intel Xeon).", "PBEsol+U single point, 2 runs (28 atoms, 8 k-points, spin-polarised): 11 to 12 s each on 4 vCPUs (AMD EPYC).", "PBEsol+U search for the lowest filling of the orbitals (28 atoms, 8 k-points, spin-polarised, light settings): 54 s on 4 vCPUs (AMD EPYC).", "Together these used 3.5 vCPU-hours."]}}